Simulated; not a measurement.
{"formula": "Nb2PS10", "space_group": "P2_12_12", "property": "point defect", "of": {"defect": "N on S's site", "site": ["S", "4c", 0.0601, 0.6187, 0.3997]}, "method": {"name": "r²SCAN+rVV10 supercell at one k-point, searched from several starting structures in PBEsol, corrected for its size, and set against HSE06's band edges", "program": "VASP 6.6.1, with our DFT code for the band edges and the permittivity, our DFT code for the search for higher spins, and pydefect 0.10.1 for the correction", "known_error": "Twenty-four acceptors' levels were 0.26 eV from measured ones on average, and mostly too deep; formation energies were 0.5 eV off for Schottky and Frenkel pairs, nearly all in halides, and a like calculation of neutral oxygen vacancies was 0.8 eV off."}, "notes": ["N₂ is taken as no richer than at 1000 K and 1 bar, and all else is at 0 K.", "The remaining notes are on the crystal's structure and ground state.", "The gap in r²SCAN+rVV10 is typically 20 to 30% too narrow, by our tests."], "structure": {"cell": {"a": 12.991, "b": 13.84, "c": 7.195}, "sites": [["Nb", "4c", 0.0827, 0.2457, 0.4394], ["Nb", "4c", 0.2093, 0.748, 0.4314], ["P", "4c", 0.0571, 0.6539, 0.1226], ["S", "4c", 0.0601, 0.6187, 0.3997], ["S", "4c", 0.0663, 0.8128, 0.6464], ["S", "4c", 0.0655, 0.8765, 0.3901], ["S", "4c", 0.0716, 0.5327, 0.9455], ["S", "4c", 0.0736, 0.2718, 0.0804], ["S", "4c", 0.1508, 0.357, 0.6815], ["S", "4c", 0.1704, 0.1074, 0.596], ["S", "4c", 0.1902, 0.7238, 0.0713], ["S", "4c", 0.2001, 0.3869, 0.4196], ["S", "4c", 0.2211, 0.1325, 0.3328]], "relaxed_in": "r²SCAN+rVV10", "starting_structure": "a measured one from the Crystallography Open Database"}, "values": {"host_band_gap_eV": 2.36, "stable_charges": null, "transition_levels": [{"charges": "+1/0", "above_valence_band_eV": null, "below_conduction_band_eV": null}, {"charges": "0/-1", "above_valence_band_eV": 1.04, "below_conduction_band_eV": 1.32}], "formation_energy_with_fermi_level_at_valence_band_top_eV": {"+1": null, "0": 1.93, "-1": 2.96}, "formation_energy_with_fermi_level_in_mid_gap_eV": 1.78, "growth_for_these_energies": {"favours_the_defect": "most", "chemical_potentials_from_elements_at_0_K_eV": {"N": -1.03, "S": -0.12}, "in_equilibrium_with": ["N₂ gas at 1000 K and 1 bar", "solid NbS₃ from the Materials Project", "solid NbP₂S₈ from the Materials Project"]}, "unpaired_electrons": {"+1": null, "0": 1, "-1": 0}, "capture_of_a_carrier": {"charge_before": 0, "captures": "electron", "zero_phonon_line_eV": 1.32, "relaxation_energy_eV": 0.12, "mean_phonon_energy_meV": 50, "huang_rhys_factor": null, "classical_barrier_to_nonradiative_capture_eV": null, "emission_peak_if_radiative_eV": 1.2, "emission_width_at_300_K_eV": 0.21}}, "ground_state": {"method": "r²SCAN+rVV10", "program": "our DFT code", "energy_above_hull_meV_per_atom": 0, "magnetic_order": "none"}, "notes_on_the_results": {"notes": ["Charges from +1 to −1 were calculated, in a supercell of 104 atoms whose images lie 14.4 Å apart. There, at one mean-value k-point, away from Γ, VASP relaxed ten defect structures with PBEsol, and then, with r²SCAN+rVV10, the best at each charge that the defect held. A relaxation stops, often at its first step in the second functional, once it is predicted to gain under 4 meV more in the first or 8 meV in the second, and that gain is counted. One that runs out of steps may have up to 50 meV left. The size correction (after Kumagai and Oba) uses a static permittivity of 4.8 to 7.5 by axis. Of three sites it is on the one that is lowest at a charge of −1, by 0.53 and 0.87 eV in PBEsol. Its other charges were started only there, and on another site its levels may differ. Of the ten sites that S has, only three were calculated.", "Aligned by the mean electrostatic potential, HSE06's valence-band top lies 0.38 eV below r²SCAN+rVV10's, and its conduction-band bottom 0.32 eV above r²SCAN+rVV10's, whose gap is 1.65 eV with the supercell's settings. Unless it is said below, a deep level stays put while those edges move, so its depth changes by that edge's shift.", "At a charge of −1, it has 1 P at 1.58 Å, where S had 1 P at 2.05 Å, and lies 0.7 Å off the site. At a charge of 0, with one unpaired electron and 64% of the atoms' spin on two Nb, it has 1 P at 1.61 Å, where S had 1 P at 2.05 Å, and lies 0.8 Å off the site. At a charge of +1, with two unpaired electrons and 81% of the atoms' spin on four Nb, it has 1 P at 1.62 Å, where S had 1 P at 2.05 Å, and lies 0.8 Å off the site.", "Where a closed shell's last filled and first empty orbitals lay close in energy and were at least partly localised, our DFT code relaxed it in r²SCAN+rVV10 both without spin and as a triplet. For the charge of +1, where they lay 0.15 eV apart, the triplet was then relaxed in VASP too, and there it lies 0.15 eV lower than the closed shell, and so takes its place. No state with opposed spins and no net moment was sought.", "At a charge of 0 the defect can capture an electron from the conduction-band bottom, which frees 1.32 eV. The atoms then move, by 1.3 amu^½ Å in mass-weighted distance, and give 0.12 eV to phonons, so the emission peaks at 1.20 eV. Of that relaxation, 0.02 eV is the correction for the cell's size, mostly for the ions' polarisation beyond it. The motion and its forces are only those within the cell. By the forces that set off that motion, the phonons' mean energy is 50 meV. That makes the band 0.19 eV wide at half its height in the cold, and 0.21 eV at 300 K. The classical barrier to capture and the Huang–Rhys factor are too sensitive to the small forces that were left on the initial structure to be given. Any error in HSE06's gap passes into these energies. Stiff modes rule the phonons' mean energy, so a Huang–Rhys factor made from it would be a lower bound. The electron is taken from its band's edge, though by this method it first traps itself in this crystal, by 0.27 eV, which would lower the zero-phonon line by as much. In our tests in GaN, this method's emission peaks were 0.15 to 0.9 eV too low.", "This method gives each carrier all of its band edge's move from r²SCAN to HSE06, or none of it, though a carrier may really take a part. Carriers that several atoms near the defect share are given none, which may leave the calculated state too low at a charge of +1 and 0. So the energy at a charge of +1 turns on that, and isn't settled. That leaves the list of stable charges and the level (+1/0) unsettled.", "Each charge's spin was chosen at a k-point that splits degenerate levels, and in PBEsol unless another came close there or a triplet was run as above, so a higher one may be the true one. Only the nearest neighbours are listed, so longer bonds may be left out.", "With two or more holes, this defect may have a lower structure than the search found, since the atoms around it can then bond or move in more ways than were tried. So the values that this is likeliest to change aren't given, and the others are for the structures that were found."]}, "run_times": {"this_property": ["Our DFT code, r²SCAN single point (52 atoms, 8 k-points): 29 s on 4 vCPUs (Intel Xeon 6975P-C).", "Our DFT code, r²SCAN single point (52 atoms, 32 k-points): 21 s on 16 vCPUs (AMD EPYC).", "Our DFT code, r²SCAN single point with band energies, 2 runs (52 atoms, 8 k-points): 4 s (bands at 36 k-points) and 5 s (bands at 52 k-points) on one H100 GPU.", "Our DFT code, r²SCAN single point with band energies, 4 runs (52 atoms): from 34 s (16 k-points, bands at 4 k-points) to 1.9 min (8 k-points, bands at 8 k-points) on 4 vCPUs, summing to 4.8 min.", "Our DFT code, HSE06 single point with band energies (52 atoms, 4 k-points, bands at 3 k-points): 6.0 min on 32 vCPUs (AMD EPYC).", "Our DFT code, r²SCAN DFPT Γ-point phonons, permittivity and Born charges with their ground state (52 atoms, 16 k-points, further k-points of its own for the field's response): 8.5 min on 16 vCPUs (AMD EPYC).", "pydefect, finite-size charge corrections, 14 runs: 2 to 3 s each on 4 vCPUs (AMD EPYC), summing to 40 s.", "Our DFT code, r²SCAN+rVV10 relaxation of a supercell's atoms, to compare its spins (104 atoms, 1 k-point, 3 steps): 5.1 min on 4 vCPUs (Intel Xeon).", "Our DFT code, r²SCAN+rVV10 relaxation of a supercell's atoms, to compare its spins (104 atoms, 1 k-point, spin-polarised, 4 steps): 2.0 min on 16 vCPUs (Intel Xeon).", "Its runs, timed or not, include those on the perfect crystal, and any on an element, but not those behind its hull of competing phases."]}}